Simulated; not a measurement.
{"formula": "CsGdCdSe3", "space_group": "Cmcm", "property": "relaxed structure and ground state", "method": {"name": "PBE+D3", "program": "dft", "in_general": "The crystal is relaxed with density functional theory in a plane-wave PAW code, using PBE+D3, with spin. That is PBE, a GGA functional, with the D3(BJ) correction for dispersion forces. DFT starts from a learned potential's guess (PET-MAD or PET-OMat) where that lies near the starting structure, and from the starting structure too where the guess goes far. A few collinear magnetic orders are tried wherever a moment survives, and the relaxation keeps the starting symmetry unless such an order lowers it. All this is at 0 K, for perfectly ordered crystals, without zero-point energy, spin–orbit coupling or a Hubbard U."}, "values": {"volume_Å3_per_atom": 31.22, "density_g_per_cm3": 5.67, "formation_energy_eV_per_atom": -1.378, "band_gap_eV": 1.48, "least_direct_gap_eV": 1.48, "magnetic_order": "antiferromagnetic", "net_spin_moment_μB_per_formula_unit": 0.0, "largest_atomic_spin_moment_μB": 6.89}, "structure": {"cell": {"a": 4.265, "b": 15.829, "c": 11.097}, "sites": [["Cs", "4c", 0, 0.2561, 0.25], ["Gd", "4a", 0, 0, 0], ["Cd", "4c", 0, 0.541, 0.25], ["Se", "4c", 0, 0.9381, 0.25], ["Se", "8f", 0, 0.3781, 0.5454]], "relaxed_in": "PBE+D3", "starting_structure": "a measured one from the Crystallography Open Database", "before_relaxation": {"space_group": "Cmcm", "cell": {"a": 4.278, "b": 15.832, "c": 11.155}, "sites": [["Cs", "4c", 0, 0.2577, 0.25], ["Gd", "4a", 0, 0, 0], ["Cd", "4c", 0, 0.5417, 0.25], ["Se", "4c", 0, 0.9404, 0.25], ["Se", "8f", 0, 0.3786, 0.5471]]}}, "measured": ["Measured at 153 K: a = 4.278 Å, b = 15.832 Å and c = 11.155 Å (Mitchell et al., Inorganic Chemistry, 2003; COD 4313792). The relaxed volume is 0.8% smaller. In the measured cell, the relaxed fractional coordinates put every atom within 0.04 Å of its measured place."], "notes_on_the_results": {"notes": ["Relaxed CsGdCdSe₃: space group Cmcm, 12 atoms in the primitive cell, 31.22 Å³ per atom, 5.67 g/cm³", "Neighbours: Cs has 8 Se (2 at 3.58, 4 at 3.77 and 2 at 3.80 Å). Gd has 6 Se (4 at 2.92 and 2 at 2.94 Å) [GdSe₆ octahedron, angles 86 to 94°]. Cd has 4 Se (2 at 2.61 and 2 at 2.68 Å) [CdSe₄ tetrahedron, angles 105 to 121°]. Se1 has 2 Cd at 2.68 Å, 2 Gd at 2.94 Å and 2 Cs at 3.58 Å. Se2 has 1 Cd at 2.61 Å, 2 Gd at 2.92 Å and 3 Cs (2 at 3.77 and 1 at 3.80 Å). The shortest Gd–Cd distance is 3.56 Å.", "Formation energy: −1.378 eV per atom, from bcc Cs (space group Im-3m), hcp Gd (space group P6_3/mmc, antiferromagnetic in PBE+D3, unlike the real metal), hcp Cd (space group P6_3/mmc) and trigonal Se (space group P3_121).", "Magnetism: antiferromagnetic, with no net moment. Spins are opposed in all of the Gd–Gd pairs at 4.27 Å and in all at 5.55 Å. The spins form alternating (112) layers, 3.3 Å apart. The pairs that Se bridges at over 140° are Gd–Se–Gd at 5.55 Å (141°), all opposed. The moments within atomic spheres, whose radii are about 0.4 of each atom's shortest bond and so grow with it, are Gd ±6.89 μB.", "This is the lowest state found from nine collinear starts. On the structure relaxed from parallel spins, rougher runs with fewer k-points give the states these energies in meV per Gd, by the share of Gd–Gd pairs that are opposed: this order (all at 4.27 Å, all at 5.55 Å and half at 8.20 Å), −4.8; all at 4.27 Å, half at 5.55 Å and half at 8.20 Å, −4.2; all at 4.27 Å, none at 5.55 Å and half at 8.20 Å, −3.6; none at 4.27 Å, all at 5.55 Å and none at 8.20 Å, −1.5; parallel, 0. With the full k-points, and relaxed only where that promised a gain, this state lies 4.2 meV per Gd below parallel spins. This order promised next to none, so its structure is the one to which the parallel start relaxed. The list leaves out further states, from −1.4 up.", "Band gap (PBE+D3): 1.48 eV, direct. That is in the zone of the magnetic cell, which is twice as large as the crystal's primitive cell and folds its bands."]}, "run_times": {"this_calculation": ["PBE+D3 single point, 15 runs (spin-polarised): from 8 s (12 atoms, 20 k-points, light settings) to 29 s (12 atoms, 144 k-points) on 4 vCPUs (AMD EPYC), summing to 3.9 min.", "PBE+D3 single point (24 atoms, 72 k-points, spin-polarised): 69 s on 16 vCPUs (Intel Xeon).", "PBE+D3 relaxation (12 atoms, 24 k-points, spin-polarised, 6 steps): 25 s on 4 vCPUs (AMD EPYC).", "PBE+D3 single point with band energies, 2 runs (24 atoms, 72 k-points, spin-polarised): 62 s (bands at 30 k-points) and 63 s (bands at 50 k-points) on 16 vCPUs.", "s-dftd3, D3 dispersion energies at several volumes (12 atoms): 2 s on 4 vCPUs (Intel Xeon).", "Together these used 69 vCPU-minutes."]}}